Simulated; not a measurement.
{"step": "HfF4* + H* → HfF3* + HF*", "face": "HfN(100)", "about": "Part of a network of reactions for the thermal atomic layer deposition of HfN on itself. The slab was cut from the crystal at rev-vdW-DF2's lattice (a = 4.529 Å), and is 6.9 Å thick, with its lowest 50% of atoms held and Hf and N outermost. In rev-vdW-DF2 it had the lowest surface energy of 6 endings with the film's own formula, of 6 low-index faces that aren't polar, each in its smallest cell. In rev-vdW-DF2's tests of this slab with Cl, CO and an adatom, a finer k-mesh than the energies' moved an energy of adsorption by up to 0.02 eV (1.1%), a wider cell (where the site was the same) by 0.01 eV (0.6%), and more held layers by 0.07 eV (3.0%), where the percentages are of those energies' mean size. Its low work function can bring the program's warning of density in the vacuum, but 7.5 Å more vacuum moved the energies of NH₃, NH₂ and Br by at most 0.001 eV (0.1% of their binding). Vibrations are taken on a rigid slab, so by the reduced mass the stretch of a bond to one of its N, other than H's, can be a quarter or more too low.", "method": "Plane-wave PAW DFT in our DFT code. rev-vdW-DF2 made the structures and vibrations, from starts that learned potentials proposed, and r²SCAN+rVV10, optB88-vdW and RPBE are single points on those structures. optB88-vdW is close kin to rev-vdW-DF2, so their agreement shows little, and RPBE has no dispersion, so it binds large fragments too weakly. A star marks what is adsorbed. Each fragment is alone in its cell on a clean face, where a film that grows is crowded and rough. Energies are electronic, with no zero-point energy unless they say so. The slab is Hf40N40, with its lowest 40 atoms held, in a cell of 1.03 nm² by 25 Å, with a dipole correction. Its k-mesh is 2×2 shifted for structures and 3×3 for energies, which are extrapolated from a Gaussian smearing of 0.2 eV. Each energy had a search for lower electronic states. rev-vdW-DF2's also tested for a magnet, and the other methods have spin only where it found one. Wavenumbers are with the slab held still, so by the reduced mass the stretch of a bond to one of its atoms is too low, by up to about half where that atom is much the lighter. Reactants and products are each at their lowest found, and apart, from runs that aren't among those timed here. For a metal complex that any cycle doses, a whole silane, H2, O2, O3 and N2O, that is only among the forms in which it lands from the gas. Atoms count as bonded within 1.22 times the sum of their covalent radii plus 0.1 Å, and hollows of different stacking aren't told apart.", "search": "The learned potential PET-MAD began 18 scans and 40 guesses with the bonds half made, and refined the lowest, which it also tried at 24 other places. Another learned potential climbed from 32 copies of the lowest tops. DFT tried 3 of the lowest paths, and a lower one may exist. Moves between sites and conformers are taken to be faster than the step. One calculator jumped between all these structures, which is the likely cause of any warning on its trajectory's energy.", "known_errors": ["Against 15 barriers of small molecules on Ru, Rh, Ir and NiAl, derived from measurements (three are those of functionals that match molecular beams, one of them RPBE), the mean absolute error was 0.41 eV (46% of the mean size) in rev-vdW-DF2, 0.50 (55%) in r²SCAN+rVV10, 0.35 (39%) in optB88-vdW and 0.16 (18%) in RPBE. On average rev-vdW-DF2 put the 7 from the gas 0.56 eV (77%) too low, the 5 splittings on the surface 0.29 eV (31%) too low and the 3 recombinations 0.28 eV (22%) too high. In rev-vdW-DF2, 29 differences between them of over 0.2 eV (0.87 on average) were 58% off, and 86% had the right sign. So rev-vdW-DF2 missed our pass mark (0.2 eV and 25%, with differences under 50% off and 85% right in sign). RPBE met it. Trends between faces are barely tested. No measured case had a halogen, a precursor or a large ligand, or was on Mo or a silicide.", "In all 26 whole reactions that were checked against tabulated enthalpies (of metal halides, carbonyls and RuO₄), all four methods put the way from the gaseous precursor to the film too far uphill, by a mean 1.6 to 1.9 eV a molecule (47% to 57% of the mean size). Their spread doesn't show this error, and how it's shared among the steps is unknown.", "A random 162 steps were searched again on PET-MAD alone, about three times as hard and from another seed. In rev-vdW-DF2 its top was over 0.1 eV lower (about 14% of a typical barrier) in 24, and that much higher in 11. Only 10 of the lower ones were converged saddles that lead to the products, and those were at most 0.5 eV lower.", "As a test of the program alone, VASP made r²SCAN+rVV10 single points on the same structures for 1099 steps of smaller fragments without spin. Its barriers differed from our DFT code's by a mean 0.004 eV (0.6% of their mean size), and by at most 0.03."], "outcome": "On the lowest proposed path DFT couldn't converge this step's saddle, so the barrier is only an estimate, which may be too high or too low. The top is no stationary point: DFT relaxed it with its reacting coordinates held where PET-MAD's path was highest, and with springs on any other bond within the adsorbate that was about to part. ", "in_rev-vdW-DF2": {"apart": {"HfF4*": "Hf to 4 Hf and 1 N; F to 1 Hf (×3)", "H*": "H to 1 Hf", "HfF3*": "Hf to 4 Hf and 1 N; F to 1 Hf (×2)"}, "at_the_top": {"bonds_to_the_slab_Å": {"Hf1–N(s)": [2.23], "Hf1–Hf(s)": [3.19, 3.26, 3.27, 3.35], "F3–Hf(s)": [2.17], "F4–Hf(s)": [2.17]}, "own_bonds_Å": {"Hf1–F2": 1.93, "Hf1–F3": 2.07, "Hf1–F4": 2.07, "F5–H6": 0.98}, "bader_charge_e": -0.87, "bader_charges_e": {"Hf1": 1.66, "F2": -0.72, "F3": -0.78, "F4": -0.78, "F5": -0.77, "H6": 0.51}, "work_function_eV": {"clean": 2.87, "with_it": 4.44}, "d_band_centre_of_the_bonded_atoms_when_clean_eV": 1.44, "largest_move_of_a_slab_atom_Å": 0.13, "wavenumbers_cm-1": "85i 45 76 80 98 104 112 122 136 148 334 353 405 413 427 494 595 2762", "structure_Å": "Hf1 0.00 0.00 2.24; F2 -0.36 0.17 4.12; F3 1.01 1.79 2.10; F4 -0.88 -1.87 2.09; F5 2.81 -2.29 2.43; H6 2.09 -1.63 2.50; Hf(s) -1.97 1.00 -0.07; Hf(s) 1.15 2.03 -0.05; Hf(s) 2.20 -1.10 -0.03; Hf(s) -0.93 -2.12 -0.06; N(s) 0.11 -0.04 0.01"}}, "notes": ["HF* has no energy, as it relaxed to F* + H*."], "doubts": ["Some of these results are doubtful; see the notes after them."], "notes_on_the_results": {"doubts": ["No minimum was found for HF on this face, so the barrier leaves out the products. With HF as a gas they lie 3.16 eV above the reactants in rev-vdW-DF2, and 0.49 eV above this top, so freeing it takes at least that much more.", "The minimum just before the top, with the reactants side by side, lies 0.29 eV below them apart, so the barrier from there is that much higher."]}, "run_times": ["a search for a fragment's poses with the learned potential PET-MAD (85 atoms): 910 s on 16 vCPUs (Intel Xeon).", "a search for a step's saddles with the learned potential PET-MAD (86 atoms): 2,021 s on 16 vCPUs (Intel Xeon).", "rev-vdW-DF2 search for a saddle and its ends in our DFT code, with the learned potential PET-MAD choosing the steps, 2 runs (86 atoms): 809 to 16,375 s each on 16 vCPUs (Intel Xeon).", "rev-vdW-DF2 relaxation of a slab in our DFT code (80 atoms): 41 s on 16 vCPUs (AMD EPYC).", "rev-vdW-DF2 single point on a slab in our DFT code, with a search for lower electronic states, 3 runs (80 to 86 atoms): 50 to 641 s each on 16 vCPUs (AMD EPYC, Intel Xeon).", "r²SCAN+rVV10 single point on a slab in our DFT code, with a search for lower electronic states, 2 runs (80 to 86 atoms): 185 to 327 s each on 16 vCPUs (AMD EPYC, Intel Xeon).", "optB88-vdW single point on a slab in our DFT code, with a search for lower electronic states, 2 runs (80 to 86 atoms): 68 to 175 s each on 16 vCPUs (AMD EPYC, Intel Xeon).", "RPBE single point on a slab in our DFT code, with a search for lower electronic states, 2 runs (80 to 86 atoms): 60 to 108 s each on 16 vCPUs (AMD EPYC, Intel Xeon).", "searches for saddles and their ends with a learned potential, and not DFT (86 atoms): 30 s on one shared H100.", "rev-vdW-DF2 force constants of an adsorbate by finite differences in our DFT code (86 atoms): 830 s on 16 vCPUs (AMD EPYC)."]}